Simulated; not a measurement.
{"step": "CHCCHCO* → CHCCH* + CO*", "face": "Rh(111)", "about": "Part of a network of reactions for the thermal atomic layer deposition of Rh on itself. The slab was cut from the crystal at rev-vdW-DF2's lattice (a = 3.811 Å), and is 6.6 Å thick, with its lowest 50% of atoms held. In rev-vdW-DF2's tests of this slab with Cl, CO and an adatom, a finer k-mesh than the energies' moved an energy of adsorption by up to 0.01 eV (0.6%), a wider cell (where the site was the same) by 0.04 eV (2.1%), and more held layers by 0.06 eV (3.0%), where the percentages are of those energies' mean size. The clean slab has no moment in rev-vdW-DF2, but r²SCAN+rVV10 has a magnetic state that is 3 meV an atom lower, which isn't used.", "method": "Plane-wave PAW DFT in our DFT code. rev-vdW-DF2 made the structures and vibrations, from starts that learned potentials proposed, and r²SCAN+rVV10, optB88-vdW and RPBE are single points on those structures. optB88-vdW is close kin to rev-vdW-DF2, so their agreement shows little, and RPBE has no dispersion, so it binds large fragments too weakly. A star marks what is adsorbed. Each fragment is alone in its cell on a clean face, where a film that grows is crowded and rough. Energies are electronic, with no zero-point energy unless they say so. The slab is Rh64, with its lowest 32 atoms held, in a cell of 1.01 nm² by 22.5 Å, with a dipole correction. Its k-mesh is 2×2 shifted for structures and 3×3 shifted for energies, which are extrapolated from a Gaussian smearing of 0.2 eV. Each energy had a search for lower electronic states. rev-vdW-DF2's also tested for a magnet, and the other methods have spin only where it found one. Wavenumbers are with the slab held still, so by the reduced mass the stretch of a bond to one of its atoms is too low, by up to about half where that atom is much the lighter. Reactants and products are each at their lowest found, and apart, from runs that aren't among those timed here. Free molecules and solids were relaxed in rev-vdW-DF2 too, in cells and meshes of their own, and each method has one cutoff for them and the slab. Atoms count as bonded within 1.22 times the sum of their covalent radii plus 0.1 Å, and hollows of different stacking aren't told apart.", "search": "The learned potential PET-MAD began 18 scans and 40 guesses with the bonds half made, and refined the lowest, which it also tried at 24 other places. Another learned potential climbed from 32 copies of the lowest tops. DFT tried 3 of the lowest paths, and a lower one may exist. Moves between sites and conformers are taken to be faster than the step. One calculator jumped between all these structures, which is the likely cause of any warning on its trajectory's energy.", "known_errors": ["Against 15 barriers of small molecules on Ru, Rh, Ir and NiAl, derived from measurements (three are those of functionals that match molecular beams, one of them RPBE), the mean absolute error was 0.41 eV (46% of the mean size) in rev-vdW-DF2, 0.50 (55%) in r²SCAN+rVV10, 0.35 (39%) in optB88-vdW and 0.16 (18%) in RPBE. On average rev-vdW-DF2 put the 7 from the gas 0.56 eV (77%) too low, the 5 splittings on the surface 0.29 eV (31%) too low and the 3 recombinations 0.28 eV (22%) too high. In rev-vdW-DF2, 29 differences between them of over 0.2 eV (0.87 on average) were 58% off, and 86% had the right sign. So rev-vdW-DF2 missed our pass mark (0.2 eV and 25%, with differences under 50% off and 85% right in sign). RPBE met it. Trends between faces are barely tested. No measured case had a halogen, a precursor or a large ligand, or was on Mo or a silicide.", "A random 162 steps were searched again on PET-MAD alone, about three times as hard and from another seed. In rev-vdW-DF2 its top was over 0.1 eV lower (about 14% of a typical barrier) in 24, and that much higher in 11. Only 10 of the lower ones were converged saddles that lead to the products, and those were at most 0.5 eV lower.", "As a test of the program alone, VASP made r²SCAN+rVV10 single points on the same structures for 1099 steps of smaller fragments without spin. Its barriers differed from our DFT code's by a mean 0.004 eV (0.6% of their mean size), and by at most 0.03."], "outcome": "The top is a saddle that was converged on DFT's forces, with a negative curvature along its mode. DFT relaxations from its two sides gave the structures before and after it. Those could stop at 0.05 eV/Å, so either may be a shelf and no true minimum.", "top_above_the_reactants_eV": {"rev-vdW-DF2": 0.69, "r²SCAN+rVV10": 0.73, "optB88-vdW": 0.7, "RPBE": 0.49, "range": "0.24 eV, 37% of their mean size (0.04 eV without RPBE)"}, "top_above_the_free_molecule_eV": {"rev-vdW-DF2": -3.44, "r²SCAN+rVV10": -3.89, "optB88-vdW": -3.2, "RPBE": -2.11, "range": "1.78 eV, 56% of their mean size (0.69 eV without RPBE)", "signs": "agree"}, "reaction_energy_eV": {"rev-vdW-DF2": -0.75, "r²SCAN+rVV10": -0.78, "optB88-vdW": -0.73, "RPBE": -0.89, "range": "0.16 eV, 20% of their mean size (0.05 eV without RPBE)", "signs": "agree"}, "rates": {"about": "By transition-state theory, at kT/h over the highest in free energy of the top and the two sides, with no tunnelling, diffusion or count of equivalent paths. Where two fragments meet, a constant is per site, and is to be multiplied by both coverages. The adsorbate's atoms vibrate harmonically on a rigid slab, with imaginary modes and those under 50 cm⁻¹ raised to that, which understates the entropy of what is loosely bound.", "°C": [200, 300, 400], "forward": {"rev-vdW-DF2_zero_point_change_to_the_top_eV": -0.05, "rev-vdW-DF2_prefactor_over_the_top_at_300_°C_per_s": "4.9e+13", "log10_rate_constant_per_s": {"rev-vdW-DF2": [6.8, 8.1, 9.0], "r²SCAN+rVV10": [6.3, 7.7, 8.6], "optB88-vdW": [6.7, 8.0, 8.9], "RPBE": [8.9, 9.8, 10.5], "range": [2.6, 2.1, 1.9], "range_without_RPBE": [0.5, 0.4, 0.4]}}, "backward": {"rev-vdW-DF2_zero_point_change_to_the_top_eV": 0.01, "rev-vdW-DF2_prefactor_over_the_top_at_300_°C_per_s": "1.1e+13", "log10_rate_constant_per_s": {"rev-vdW-DF2": [-2.4, 0.3, 2.2], "r²SCAN+rVV10": [-3.3, -0.4, 1.6], "optB88-vdW": [-2.3, 0.4, 2.3], "RPBE": [-1.8, 0.8, 2.6], "range": [1.5, 1.2, 1.0], "range_without_RPBE": [1.0, 0.8, 0.7]}}, "from_the_gas": {"about": "Of an ideal gas that is trapped at every collision, and then either leaves or takes this step, on 15 sites a nm².", "collisions_per_site_and_s_at_10_Pa": [9900.0, 9000.0, 8300.0], "log10_chance_per_collision": {"rev-vdW-DF2": [0.0, 0.0, 0.0], "r²SCAN+rVV10": [0.0, 0.0, 0.0], "optB88-vdW": [0.0, 0.0, 0.0], "RPBE": [0.0, 0.0, 0.0], "range": [0.0, 0.0, 0.0], "range_without_RPBE": [0.0, 0.0, 0.0]}}}, "in_rev-vdW-DF2": {"apart": {"CHCCHCO*": "C to 2 Rh (×2); C to 3 Rh; C to 1 Rh; O to 1 Rh", "CHCCH*": "C to 2 Rh (×3)", "CO*": "C to 3 Rh"}, "along_the_path": {"before": {"eV_against_the_top_on_the_structures_mesh": -0.52, "parting_C4–C6_Å": 1.48, "bonded": "C to 2 Rh (×2); C to 1 Rh (×2)"}, "top": {"eV_against_the_top_on_the_structures_mesh": 0.0, "parting_C4–C6_Å": 1.77, "bonded": "C to 2 Rh (×3); C to 1 Rh"}, "after": {"eV_against_the_top_on_the_structures_mesh": -1.48, "parting_C4–C6_Å": 2.96, "bonded": "C to 2 Rh (×3); C to 3 Rh"}}, "at_the_top": {"bonds_to_the_slab_Å": {"C1–Rh(s)": [2.01, 2.2], "C3–Rh(s)": [2.06, 2.09], "C4–Rh(s)": [2.2, 2.22], "C6–Rh(s)": [1.87]}, "own_bonds_Å": {"C1–H2": 1.09, "C1–C3": 1.38, "C3–C4": 1.4, "C4–H5": 1.09, "C4–C6": 1.77, "C6–O7": 1.18}, "bader_charge_e": -0.44, "bader_charges_e": {"C1": -0.15, "H2": 0.1, "C3": -0.26, "C4": -0.13, "H5": 0.11, "C6": 0.96, "O7": -1.08}, "work_function_eV": {"clean": 5.43, "with_it": 5.13}, "d_band_centre_of_the_bonded_atoms_when_clean_eV": -1.77, "largest_move_of_a_slab_atom_Å": 0.26, "wavenumbers_cm-1": "443i 55 123 209 259 316 359 408 456 474 526 554 707 796 893 989 1083 1524 1857 3044 3048", "structure_Å": "C1 0.00 0.00 1.69; H2 0.55 0.38 2.55; C3 -0.66 -1.21 1.60; C4 -1.34 -2.40 1.88; H5 -2.12 -2.52 2.64; C6 -0.32 -3.83 2.07; O7 0.08 -4.21 3.11; Rh(s) 0.72 -1.32 0.08; Rh(s) -0.67 1.05 0.11; Rh(s) -2.09 -1.35 0.09; Rh(s) -0.69 -3.75 0.25"}}, "notes": ["No barrier was sought between the gas and its adsorbed state."], "run_times": ["a search for a fragment's poses with the learned potential PET-MAD (71 atoms): 448 s on 16 vCPUs (AMD EPYC).", "a search for a step's saddles with the learned potential PET-MAD (71 atoms): 1,065 s on 16 vCPUs (AMD EPYC).", "rev-vdW-DF2 search for a saddle and its ends in our DFT code, with the learned potential PET-MAD choosing the steps (71 atoms): 1,416 s on 16 vCPUs (Intel Xeon).", "rev-vdW-DF2 relaxation of a slab in our DFT code (64 atoms): 27 s on 16 vCPUs (AMD EPYC).", "rev-vdW-DF2 single point on a slab in our DFT code, with a search for lower electronic states, 3 runs (64 to 71 atoms): 21 to 829 s each on 16 vCPUs (AMD EPYC, Intel Xeon).", "r²SCAN+rVV10 single point on a slab in our DFT code, with a search for lower electronic states, 2 runs (64 to 71 atoms): 103 to 298 s each on 16 vCPUs (AMD EPYC, Intel Xeon).", "optB88-vdW single point on a slab in our DFT code, with a search for lower electronic states, 2 runs (64 to 71 atoms): 43 to 58 s each on 16 vCPUs (AMD EPYC).", "RPBE single point on a slab in our DFT code, with a search for lower electronic states, 2 runs (64 to 71 atoms): 26 to 60 s each on 16 vCPUs (AMD EPYC).", "searches for saddles and their ends with a learned potential, and not DFT (71 atoms): 15 s on one shared H100.", "rev-vdW-DF2 force constants of an adsorbate by finite differences in our DFT code, 2 runs (71 atoms): 241 to 343 s each on 16 vCPUs (AMD EPYC)."]}